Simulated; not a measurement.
{"formula": "Y5Ag4Zn", "space_group": "P4/mmm", "property": "Bader charges", "method": {"name": "r²SCAN, with Bader's analysis of the density", "program": "our DFT code", "known_error": "In our tests on over 100 crystals, our DFT code's and VASP's mean charges of an element differed by 0.01 e in the median, and by about 0.3 e at most, in perchlorates, where our DFT code's match a calculation with all the electrons."}, "notes": ["Sites are numbered by element in the order of the structure's list, and are given only where an element's atoms differ by 0.05 e or more.", "A Bader charge is not an oxidation state: in a salt it's usually smaller, and in an alloy it also counts how the atoms share the space.", "Our own script averages the atoms' charges, and gives any maximum of the density on a bond between two like atoms of a non-metal or metalloid to those atoms.", "Electrons between the atoms, as in an electride, count as an atom's unless the density has a maximum there."], "values": {"mean_charges_e": {"Y": 1.57, "Ag": -1.59, "Zn": -1.49}, "charges_of_unlike_sites_e": {"Y1": 1.59, "Y2": 1.59, "Y3": 1.53}, "mean_basin_volumes_Å3": {"Y": 17.3, "Ag": 30.4, "Zn": 27.8}}, "structure": {"cell": {"a": 3.61, "c": 18.093}, "sites": [["Y", "1a", 0, 0, 0], ["Y", "2g", 0, 0, 0.2014], ["Y", "2g", 0, 0, 0.4033], ["Ag", "2h", 0.5, 0.5, 0.1003], ["Ag", "2h", 0.5, 0.5, 0.3033], ["Zn", "1d", 0.5, 0.5, 0.5]], "relaxed_in": "r²SCAN", "starting_structure": "a calculated one from the Open Quantum Materials Database"}, "ground_state": {"method": "r²SCAN", "program": "our DFT code", "energy_above_hull_meV_per_atom": 0, "magnetic_order": "none"}, "run_times": {"this_property": ["Our DFT code, r²SCAN single point with Bader charges (10 atoms, 392 k-points): 31 s on 4 vCPUs (AMD EPYC)."]}}